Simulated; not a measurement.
{"formula": "InSb", "space_group": "F-43m", "property": "a dopant's or impurity's charge states, levels and formation energy", "of": {"defect": "La on In's site"}, "series": ["Guests on In's site in InSb (F-43m)", "La on In's site in different crystals"], "results": {"r²SCAN+rVV10": {"method": {"name": "r²SCAN+rVV10 supercell at one k-point, searched from several starting structures in PBEsol, corrected for its size, and set against HSE06's band edges, with the energies of the states that are stable or nearly so from a larger supercell of 128 atoms at four k-points", "program": "VASP 6.6.1 for the supercells and the alignment of the band edges, and our DFT code for the host's permittivities, gap in HSE06 and competing phases, with our own scripts for the search, the relaxations and the size correction", "known_error": "As it's run here, against 16 measured levels of s and p elements on a site (12 in Si or Ge), this method was 0.09 eV off on average, or 7% of the gap (34% at worst), where guessing mid-gap is 31% off. That passed our mark. It gave no value for 2 more. For impurities of all sorts it missed our pass mark in Ge, since it lacked over a fifth of the levels and it often mistook the change from one guest to another: 29 levels were 24% of the gap off on average, and mostly too high. The tests of the method as it's run here weren't blind: the calculation, and our rules for which values count, were refined after results on those cases had been seen, though nothing was fitted to them. Formation energies were checked only for 8 interstitial 3d metals in Si, and were 0.43 eV (16%) from measured ones on average, and mostly too low.", "formation_energies": "They are VASP's, all shifted by under 0.01 eV, which is our DFT code's difference from it on single points at a charge of 0, each with its own elements. That is because VASP's PAW files here are lighter."}, "values": {"host_band_gap_in_HSE06_eV": 0.36, "stable_charges": [0], "transition_levels": [], "formation_energy_with_fermi_level_at_valence_band_top_eV": {"+1": 2.37, "0": 2.04}, "formation_energy_with_fermi_level_in_mid_gap_eV": 2.04, "growth_for_these_energies": {"favours_the_defect": "most", "chemical_potentials_from_elements_at_0_K_eV": {"La": -2.61, "In": 0.0}, "in_equilibrium_with": ["solid LaSb from the Materials Project"]}}, "bader_charges": {"method": "Bader's partition of r²SCAN+rVV10's density in our DFT code, on VASP's structures and spins, in units of e. They are usually much smaller than formal charges.", "by_the_cell's_charge": {"0": {"guest": 1.54, "atom_that_it_replaces": 0.53, "nearest_neighbours": [{"element": "In", "count": 3, "mean_charge": 0.41, "in_the_perfect_crystal": 0.53}, {"element": "Sb", "count": 6, "mean_charge": -0.67, "in_the_perfect_crystal": -0.53}]}}}, "second_code": {"method": "Our DFT code repeated the stable states in r²SCAN+rVV10 as single points on VASP's structures and spins, with its own PAW files and its own energies of the elements. It then searched each for a lower electronic state, with the spin free and the atoms held. The structures, the band edges, any change in a larger supercell and any hydrogen-like estimate are taken from the first calculation, so those aren't checked.", "formation_energy_from_the_elements_in_mid_gap": {"VASP_eV": -0.57, "dft_eV": -0.57, "difference_as_percent": 0.7}, "search_by_charge": {"0": "It found no state more than 0.05 eV lower."}}}, "HSE06": {"method": {"name": "HSE06 supercell at one k-point, with the atoms relaxed from where r²SCAN+rVV10 left them after a search in PBEsol, and corrected for its size, with r²SCAN+rVV10's changes of energy in a larger supercell of 128 atoms at four k-points", "program": "Our DFT code, after the semilocal runs in VASP 6.6.1, with our own scripts for the search, the relaxations and the size correction", "known_error": "As it's run here, against 18 measured levels of s and p elements on a site (13 in Si or Ge), this method was 0.08 eV off on average, or 9% of the gap (36% at worst), and mostly too high, where guessing mid-gap is 32% off. That passed our mark. For impurities of all sorts it missed our pass mark in Ge, since it lacked over a fifth of the levels and it often mistook the change from one guest to another: 30 levels were 24% of the gap off on average, and mostly too high. The tests of the method as it's run here weren't blind: the calculation, and our rules for which values count, were refined after results on those cases had been seen, though nothing was fitted to them."}, "values": {"host_band_gap_eV": 0.36, "stable_charges": [0], "transition_levels": []}}, "DD-RSH-CAM": {"method": {"name": "DD-RSH-CAM supercell at one k-point, with the atoms relaxed from where r²SCAN+rVV10 left them after a search in PBEsol, and corrected for its size, with r²SCAN+rVV10's changes of energy in a larger supercell of 128 atoms at four k-points", "program": "Our DFT code, after the semilocal runs in VASP 6.6.1, with our own scripts for the search, the relaxations and the size correction", "known_error": "As it's run here, against 16 measured levels of s and p elements on a site (13 in Si or Ge), this method was 0.10 eV off on average, or 10% of the gap (42% at worst), and mostly too high, where guessing mid-gap is 31% off. That passed our mark. It gave no value for 2 more. For impurities of all sorts it missed our pass mark in Ge, since it lacked over a fifth of the levels and it often mistook the change from one guest to another: 30 levels were 23% of the gap off on average, and mostly too high. The tests of the method as it's run here weren't blind: the calculation, and our rules for which values count, were refined after results on those cases had been seen, though nothing was fitted to them."}, "values": {"host_band_gap_eV": 0.44, "stable_charges": [0], "transition_levels": []}}}, "formation_energy_from_the_elements_in_mid_gap": {"about": "The guest comes from its element at 0 K, and any atom that it replaces returns to its own, so no compound limits their chemical potentials. The Fermi level is in the middle of HSE06's gap, and each method has its own lowest charge there. The elements have r²SCAN's structures and magnetic orders in each method, but for weak moments and moves worth under 0.05 eV, and any change that r²SCAN found in a larger supercell is added in each. Unless it's noted otherwise, the r²SCAN and rev-vdW-DF2 values are VASP's, shifted by our DFT code's difference from it on single points in r²SCAN. The HSE06 value comes from the same code and supercells as its levels, with no dispersion forces. The rev-vdW-DF2 value comes from single points in VASP on r²SCAN's structures and spins, at each charge within 0.5 eV of the lowest in r²SCAN. HSE06's and rev-vdW-DF2's formation energies haven't been checked against measurements. HSE06's value rests on elemental La, and a hybrid is poorly suited to a metal with partly filled d bands.", "r²SCAN+rVV10": {"program": "VASP, shifted towards our DFT code", "charge": 0, "energy_eV": -0.57}, "HSE06": {"program": "our DFT code", "charge": 0, "energy_eV": -0.41, "by_charge_with_fermi_level_at_valence_band_top_eV": {"0": -0.41}}, "rev-vdW-DF2": {"program": "VASP, shifted towards our DFT code", "charge": 0, "energy_eV": -0.7}, "agreement": {"on_the_sign": "they agree", "spread_eV": 0.29, "spread_as_percent_of_the_mean_size": 52}}, "explaining_quantities": {"about": "These are for the first supercell, and the charges that came out stable, except those whose energy is only an estimate. Each functional relaxes from the last one's structure, and stops once it's predicted to gain under 8 meV more (16 in r²SCAN, after its first step), so distances may be a few hundredths of an Å off its own minimum, or still the last one's. One k-point can split bonds that should be equal, by as much as 6% for a soft centre in a narrow gap, and so a splitting of that size doesn't show a real distortion. A guest's move off its site may be false too. Orbitals are Kohn–Sham ones at the supercell's one k-point, which misses the band edges, and count from that functional's own valence-band top with no correction for the cell's charge, so they aren't transition levels. The nearest atoms needn't all be bonded.", "host_band_edges_on_r²SCAN+rVV10's_structure_with_the_mean_potentials_aligned": {"r²SCAN+rVV10": {"valence_band_top_eV": 0.0, "conduction_band_bottom_eV": 0.11}, "HSE06": {"valence_band_top_eV": -0.2, "conduction_band_bottom_eV": 0.16}}, "host_static_permittivity_in_HSE06_principal_values": [16.0, 16.0, 16.0], "r²SCAN+rVV10": {"moments_and_shares": "within VASP's atomic spheres", "nearest_atoms_of_the_replaced_atom_Å": {"Sb": [2.82, 2.82, 2.82, 2.82]}, "by_charge": {"0": {"nearest_atoms_Å": {"Sb": [3.06, 3.06, 3.08, 3.56, 3.62, 3.62], "In": [3.39, 3.39, 3.42]}, "guest_off_its_site_Å": 2.11, "largest_move_of_a_host_atom_Å": 0.82, "the_cell's_moment_μB": 0, "highest_filled_orbital": {"eV": -0.09, "percent_on_the_guest": 4}, "lowest_empty_orbital": {"eV": 1.13, "percent_on_the_guest": 6}}}}, "HSE06": {"moments_and_shares": "Hirshfeld's and Voronoi's, in our DFT code", "nearest_atoms_of_the_replaced_atom_Å": {"Sb": [2.82, 2.82, 2.82, 2.82]}, "by_charge": {"0": {"nearest_atoms_Å": {"Sb": [3.05, 3.05, 3.07, 3.59, 3.66, 3.66], "In": [3.39, 3.39, 3.44]}, "guest_off_its_site_Å": 2.07, "largest_move_of_a_host_atom_Å": 0.79, "the_cell's_moment_μB": 0, "highest_filled_orbital": {"eV": -0.14, "percent_on_the_guest": 2}, "lowest_empty_orbital": {"eV": 1.49, "percent_on_the_guest": 4}}}}, "DD-RSH-CAM": {"moments_and_shares": "Hirshfeld's and Voronoi's, in our DFT code", "nearest_atoms_of_the_replaced_atom_Å": {"Sb": [2.82, 2.82, 2.82, 2.82]}, "by_charge": {"0": {"nearest_atoms_Å": {"Sb": [3.04, 3.05, 3.06, 3.58, 3.64, 3.65], "In": [3.4, 3.4, 3.44]}, "guest_off_its_site_Å": 2.06, "largest_move_of_a_host_atom_Å": 0.86, "the_cell's_moment_μB": 0, "highest_filled_orbital": {"eV": -0.12, "percent_on_the_guest": 2}, "lowest_empty_orbital": {"eV": 1.49, "percent_on_the_guest": 6}}}}}, "structure": {"host": {"relaxed_in": "r²SCAN+rVV10", "relaxed_by": "our DFT code", "cell": {"a": 6.521}, "sites": [["In", "4a", 0, 0, 0], ["Sb", "4c", 0.25, 0.25, 0.25]], "starting_structure": "a measured one from the Crystallography Open Database"}, "defect_in_r²SCAN+rVV10": {"supercell_vectors_Å": [[9.781, 0.0, -9.781], [0.0, 9.781, -9.781], [9.781, 9.781, 0.0]], "the_16_nearest_atoms_from_the_guest_by_charge_Å": {"0": [["Sb", 3.0, -0.38, -0.48], ["Sb", -0.49, -0.4, 3.0], ["Sb", -0.38, 3.03, -0.37], ["In", 1.46, -2.11, -2.21], ["In", -2.21, -2.12, 1.45], ["In", -2.15, 1.58, -2.15], ["Sb", -0.39, -3.52, -0.39], ["Sb", -3.58, -0.31, -0.39], ["Sb", -0.38, -0.31, -3.58], ["Sb", 2.33, 2.46, 2.33], ["In", 1.18, -2.05, 4.53], ["In", 4.53, -2.04, 1.19], ["In", -2.13, 1.27, 4.54], ["In", 4.55, 1.28, -2.12], ["In", 1.21, 4.6, -2.08], ["In", -2.09, 4.6, 1.21]]}}}, "notes": {"on all the methods": ["Charges from +2 to −2 were calculated, in a supercell of 54 atoms whose images lie 13.8 Å apart. There, at one mean-value k-point, away from Γ, VASP relaxed 60 defect structures with PBEsol, and then, with r²SCAN+rVV10, the best at each charge that the defect held. A relaxation stops, often at its first step in the second functional, once it is predicted to gain under 4 meV more in the first or 8 meV in the second (16 after its first step), and that gain is counted. One that runs out of steps may have up to 50 meV left. The size correction (after Kumagai and Oba) uses a static permittivity of 16.0, from our DFT code's perturbation theory with HSE06. That permittivity may not be converged. Of the structures in PBEsol, 36 began from random distortions, at charges of +2, +1 and 0, and 18 of these came to no usable end. Where PBEsol left other forms near the best there, the lowest few were relaxed in r²SCAN+rVV10 too. Last, eight in PBEsol began from the best structure of a nearby charge. That stage found no clearly lower state that is counted. Since the first supercell's size can decide between close structures, two more of them, at a charge of 0, were relaxed in r²SCAN+rVV10 in a larger one too. No clearly lower state came of that.", "At a charge of 0 it has moved so far that it is really an interstitial beside a vacancy.", "An electron that might trap itself beside it wasn't sought.", "Only the nearest neighbours are listed, so longer bonds may be left out.", "Every value leaves out spin–orbit coupling.", "The host was relaxed with its symmetry kept. On a coarser k-mesh that both codes took, VASP's gap with the supercell's PAW files differs from our DFT code's in HSE06 by +0.021 eV (+5.8%), and in DD-RSH-CAM by +0.098 eV (+22.5%). The conduction-band bottom is set by our DFT code's gap, so depths below it from VASP's cells would change by as much against VASP's own.", "DD-RSH-CAM's share of exact exchange comes from the electronic permittivity in HSE06, since r²SCAN nearly closes the gap, and wasn't made self-consistent. Fitted to the screening in the random-phase approximation on r²SCAN's bands, its inverse range is 1.12 Å⁻¹.", "Spin–orbit coupling closes the host's gap in r²SCAN, or nearly does, and may invert its bands, so that gap's change may understate how far the edges move.", "The search can still miss a lower structure. In 91 settled defects of a random sample, twelve further random starting structures at each charge that they held lowered the least energy at some Fermi level by over 0.1 eV in 11, in r²SCAN's first supercell. The median of those falls was 0.4 eV (17% of the gap), and the largest 1.9 eV. Counting unstable charges too, 27 of 424 states fell by over 0.1 eV. This record's values include no such further random structures.", "To scale any error here, 0.1 eV is 28% of this crystal's gap in HSE06. The tests and other runs of ours that the methods' notes cite mostly used earlier builds of the programs."], "on r²SCAN+rVV10": ["Aligned by the mean electrostatic potential, HSE06's valence-band top lies 0.20 eV below r²SCAN+rVV10's, and its conduction-band bottom 0.05 eV above r²SCAN+rVV10's, whose gap is 0.11 eV with the supercell's settings. Spin–orbit coupling is left out, and may narrow that gap by up to a few tenths of an eV. Unless it is said below, a deep level stays put while those edges move, so its depth changes by that edge's shift.", "With r²SCAN+rVV10, VASP also relaxed the states that are stable or nearly so in a larger supercell, of 128 atoms whose images lie 18.4 Å apart, and corrected them likewise. That changed their energies by +0.24 eV at 0. In that cell they and the perfect crystal were last relaxed with four k-points in place of one, which by itself changed their energies by up to 0.07 eV. The results include those changes, while the structures are the first cell's. Any other charge takes the change of the nearest one that was repeated. Counting from the valence-band top, the first cell alone gave no level in the gap. A still larger cell might move the formation energy by up to as much again, either way.", "The defect is neutral at every Fermi level, with no level in the gap. No positive state was found to be stable in the gap (though the crossing (+1/0) lies only 0.33 eV inside the valence band).", "At a charge of 0, it has 6 Sb at 3.06 to 3.62 Å and 3 In at 3.39 to 3.42 Å, where In had 4 Sb at 2.82 Å (of which 1 Sb is now 4.11 Å away), and lies 2.1 Å off the site, and one Sb atom has moved 0.8 Å towards the defect's site.", "At a charge of +2 it or the atoms near it can rearrange, but the best such structure that was found misses being stable by 0.39 eV where it comes nearest: it has 6 Sb at 3.16 to 3.80 Å, where In had 4 Sb at 2.82 Å, and lies 1.4 Å off the site, and 2 Sb atoms have moved 0.8 Å away from the defect's site.", "Where La has a partly filled d or f shell, its levels are less sure, since r²SCAN misplaces such a shell.", "With the Fermi level at the valence-band top, the formation energy is 3.51 eV at a charge of −1 and 4.77 eV at −2. By these runs those charges are never stable, and in a larger cell the defect may not keep them.", "At a charge of +1, where it isn't stable, the last carriers may be the band's own, which only so small a cell holds near the defect.", "The chemical potentials rest on energies at 0 K in r²SCAN+rVV10, by our DFT code, of the elements, the host and any competing phases, each relaxed within its symmetry and searched for lower magnetic states in small cells. Those phases were picked from lists of known and predicted crystals by earlier calculations and learned potentials' estimates, so one may have been missed. Unmeasured cells that seem to be only the host with a little of the guest weren't counted.", "The formation energy depends only on the difference between the two chemical potentials, and other pairs may give the same."], "on HSE06": ["Our DFT code then relaxed the perfect cell and five of the defect's structures in HSE06, on the same lattice but without dispersion forces. The perfect cell's atoms hardly moved. The valence-band top is the perfect cell's highest level, moved by HSE06's step from its k-point to the true top, and the gap of 0.4 eV is HSE06's by our DFT code. Spin–orbit coupling is left out, and may narrow that gap by up to a few tenths of an eV.", "At each structure's end our DFT code searched for a lower electronic state, with the net spin free. The atoms were held in that search, so it can miss a state that is lower only once they have moved. For the states that count it found none more than 0.03 eV lower.", "With r²SCAN+rVV10, VASP also relaxed the states that are stable or nearly so in a larger supercell, of 128 atoms whose images lie 18.4 Å apart, and corrected them likewise. That changed their energies by +0.24 eV at 0. In that cell they and the perfect crystal were last relaxed with four k-points in place of one, which by itself changed their energies by up to 0.07 eV. HSE06 wasn't run in that cell, and its energies at those charges are given the same changes. Any other charge takes the change of the nearest one that was repeated.", "The defect is neutral at every Fermi level, with no level found in the gap. No positive state was found to be stable in the gap (though the crossing (+1/0) lies only 0.22 eV inside the valence band). No negative state was found to be stable in the gap.", "Counting from the valence-band top, the study from r²SCAN+rVV10's energies, in the same gap, has no level in the gap.", "At a charge of 0, it has 6 Sb at 3.05 to 3.66 Å and 3 In at 3.39 to 3.44 Å, where In had 4 Sb at 2.82 Å (of which 1 Sb is now 4.10 Å away), and lies 2.1 Å off the site, and one Sb atom has moved 0.8 Å towards the defect's site.", "At a charge of +2 it can rearrange, but the best such structure that was found misses being stable by 0.24 eV where it comes nearest: it has 6 Sb at 3.16 to 3.84 Å, where In had 4 Sb at 2.82 Å, and lies 1.4 Å off the site, and 2 Sb atoms have moved 0.8 Å away from the defect's site.", "The defect's own relaxation in HSE06 gained 0.01 eV at +2, 0.03 eV at +1, 0.02 eV at 0, 0.04 eV at −1 and 0.04 eV at −2.", "Where La has a partly filled d or f shell, its levels are less sure, since its starting structures and spins come from semilocal functionals, and a hybrid too can misplace such a shell."], "on DD-RSH-CAM": ["Our DFT code then relaxed the perfect cell and five of the defect's structures in DD-RSH-CAM, on the same lattice but without dispersion forces. The perfect cell's atoms hardly moved. The valence-band top is the perfect cell's highest level, moved by DD-RSH-CAM's step from its k-point to the true top, and the gap of 0.4 eV is DD-RSH-CAM's by our DFT code. Spin–orbit coupling is left out, and may narrow that gap by up to a few tenths of an eV. DD-RSH-CAM's share of exact exchange falls from 100% at short range to 7% at long range, which is the inverse of the crystal's electronic permittivity, and is half way between at 0.4 Å.", "At each structure's end our DFT code searched for a lower electronic state, with the net spin free. The atoms were held in that search, so it can miss a state that is lower only once they have moved. For the states that count it found none more than 0.03 eV lower.", "With r²SCAN+rVV10, VASP also relaxed the states that are stable or nearly so in a larger supercell, of 128 atoms whose images lie 18.4 Å apart, and corrected them likewise. That changed their energies by +0.24 eV at 0. In that cell they and the perfect crystal were last relaxed with four k-points in place of one, which by itself changed their energies by up to 0.07 eV. DD-RSH-CAM wasn't run in that cell, and its energies at those charges are given the same changes. Any other charge takes the change of the nearest one that was repeated.", "The defect is neutral at every Fermi level, with no level found in the gap. No positive state was found to be stable in the gap (though the crossing (+2/0) lies only 0.06 eV inside the valence band). No negative state was found to be stable in the gap.", "Counting from the valence-band top, the study from r²SCAN+rVV10's energies, in HSE06's gap of 0.4 eV, has no level in the gap.", "At a charge of 0, it has 6 Sb at 3.04 to 3.65 Å and 3 In at 3.40 to 3.44 Å, where In had 4 Sb at 2.82 Å (of which 1 Sb is now 4.03 Å away), and lies 2.1 Å off the site, and one Sb atom has moved 0.9 Å towards the defect's site.", "At a charge of +2 it can rearrange, but the best such structure that was found misses being stable by 0.12 eV where it comes nearest: it has 6 Sb at 3.16 to 3.79 Å, where In had 4 Sb at 2.82 Å, and lies 1.4 Å off the site, and 2 Sb atoms have moved 0.8 to 0.9 Å away from the defect's site.", "The defect's own relaxation in DD-RSH-CAM gained 0.01 eV at +2, 0.01 eV at +1, 0.01 eV at 0, 0.02 eV at −1 and 0.03 eV at −2.", "Where La has a partly filled d or f shell, its levels are less sure, since its starting structures and spins come from semilocal functionals, and a hybrid too can misplace such a shell."]}, "run_times": ["HSE06 single point, with a search for lower states, in our DFT code (54 atoms): 195 s on 8 vCPUs (AMD EPYC).", "HSE06 relaxation, with a search for lower states, in our DFT code, 6 runs (54 atoms): 96 to 789 s each on 8 vCPUs (AMD EPYC, Intel Xeon).", "HSE06 band edges of the host in our DFT code (2 atoms): 6 s on 16 vCPUs (AMD EPYC).", "DD-RSH-CAM single point, with a search for lower states, in our DFT code (54 atoms): 255 s on 8 vCPUs (AMD EPYC).", "DD-RSH-CAM relaxation, with a search for lower states, in our DFT code, 6 runs (54 atoms): 141 to 1,761 s each on 8 vCPUs (AMD EPYC, Intel Xeon).", "DD-RSH-CAM band edges of the host in our DFT code (2 atoms): 6 s on 16 vCPUs (AMD EPYC).", "HSE06 single point of a reference in our DFT code, 2 runs (1 to 4 atoms): 15 to 62 s each on 8 vCPUs (AMD EPYC).", "r²SCAN+rVV10 single point, with a search for lower states, in our DFT code, 2 runs (54 atoms): 46 to 47 s each on 8 vCPUs (AMD EPYC).", "r²SCAN+rVV10 single point of a reference in our DFT code, 2 runs (1 to 4 atoms): 3 to 5 s each on 8 vCPUs (AMD EPYC)."]}